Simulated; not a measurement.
{"material": "amorphous SiO₂/largely crystalline HfO₂ with an oxide layer of 50% B and 50% Mg", "family": "dipole layers between amorphous silica and largely crystalline hafnia", "design": {"dopant": "Mg", "codopant": "B", "share": 50}, "added_cations_1e14_per_cm2": {"B": 3.63, "Mg": 3.63}, "method": "Learned potentials made this structure. NEP89 quenched the two films, and PET-MAD relaxed them, and then, with every mass set to 25 u, melted the middle of the stack at 5000 K, held it at 3200 K for 4.5 ps, cooled it to 1400 K in 9 ps and then to 100 K, and relaxed it. r²SCAN at 500 eV (PAW, Γ point, dipole correction) then relaxed it for up to 12 steps, towards 0.12 eV/Å. Atoms tagged 0 stayed where the potentials put them, and those tagged 2 moved as one body. The undoped stacks' and crystalline oxides' values were calculated beforehand in the DFT code, with the same PAW files. A threshold shift is the vacuum step of a blank, which is the same stack with a layer of HfO₂, less this stack's.", "check_against_measurements": "This method missed its check: for six elements, differences between mean shifts were 0.32 V off, where 0.25 was allowed and predicting no change gives 0.44. That supports a large change's direction, and not its size. The other quantities are unchecked.", "limits": "There is no silicon channel, gate metal or fixed charge, and the layer was put at the interface by hand. The potentials have no explicit long-range electrostatics. PET-MAD's energies favour large dipoles more than r²SCAN's do, so it probably exaggerates differences between layers. The slab's free faces can set its gap. The melt's height is fixed by an assumed volume for each oxide, which the added thickness mostly repeats.", "note": "This is one small glass. Its step scatters from glass to glass by 0.6 to 1.2 V, depending on the layer, so only the mean of many is a prediction. A state's shares are as the DFT code divides it among the atoms, and another division would give other shares.", "zero_of_the_shifts": "The blank only adds HfO₂ to HfO₂, which should shift nothing, yet its vacuum step lies 0.26 ± 0.05 V from that of the stack with no layer, for an unknown cause. So the zero of these shifts is unsure by about that much, and those from the blank were mostly more negative than the measured ones. This layer's mean shift is negative from the blank and positive from the stack with no layer, so the calculation doesn't show which way it moves a threshold.", "threshold_shift_of_all_cells_V": {"mean": -0.23, "standard_error": 0.079, "cells": 127, "mean_from_the_stack_with_no_layer": 0.039}, "r2SCAN": {"vacuum_step_hafnia_less_silica_eV": 1.035, "slab_gap_eV": 3.164, "highest_filled_state_shares": {"O": 0.93, "Si": 0.0, "Hf": 0.07, "B": 0.0, "Mg": 0.0}, "lowest_empty_state_shares": {"O": 0.62, "Si": 0.22, "Hf": 0.14, "B": 0.0, "Mg": 0.02}, "threshold_shift_V": -1.489, "largest_force_left_eV_per_angstrom": 0.094, "dopants": {"B": {"effective_coordination_number": 2.93, "oxygen_bond_angstrom": 1.374, "share_of_its_oxygens_on_Si": 0.55, "share_of_its_oxygens_on_Hf": 0.27}, "Mg": {"effective_coordination_number": 3.68, "oxygen_bond_angstrom": 1.968, "share_of_its_oxygens_on_Si": 0.46, "share_of_its_oxygens_on_Hf": 0.54}}, "Si_O_Si_bridges": 41, "oxygens_on_one_Si": 15, "O_O_bonds": 0}, "structure_from_the_learned_potentials": {"cell_angstrom": [10.5, 10.5, 28.0], "elements": "O O Si Si Si O O O Si O O Si O O Si O Si O Si Si O O O O O Si O Si O O O O Si O Si Si O O Si O O O O Si O O O O O O Si O O Si O O O O O O Si O Si O Si Si O O O Si Si O O O O O O O Hf O O Hf O Hf O Hf Hf O Hf O Hf Hf O O Hf O O O Hf O O O O O O Hf O O Hf O O Hf O O Hf O Hf O Hf O Hf Hf Hf O Hf O Hf O O O Hf O O O O O O O O O Hf O O Hf O O B Mg Mg B Mg O O Mg O O O B O B O O", "tags": "111000111001100110111010000111100000001000100111101011110011111010111000221111211121221112211211222122211221112111112111122122111212121122111112111111111111111111", "positions_angstrom": [[4.634, 8.984, 10.505], [8.772, 1.765, 10.649], [0.585, 8.048, 9.735], [5.177, 0.056, 6.779], [10.236, 8.836, 7.165], [8.065, 0.122, 8.478], [0.668, 2.161, 12.316], [0.743, 1.222, 9.989], [5.722, 4.66, 14.929], [1.141, 4.42, 7.558], [4.697, 5.555, 5.598], [1.84, 3.169, 12.835], [2.645, 2.948, 9.86], [2.021, 5.082, 5.194], [1.091, 3.98, 5.992], [1.949, 8.648, 10.419], [3.99, 6.934, 13.674], [6.965, 6.523, 6.742], [7.974, 0.439, 10.075], [4.912, 4.89, 9.46], [1.007, 6.546, 9.132], [5.476, 10.496, 8.342], [8.102, 6.681, 9.199], [4.266, 1.364, 6.38], [8.49, 2.088, 6.749], [3.159, 6.142, 5.724], [2.283, 10.496, 5.408], [5.03, 10.438, 9.886], [9.731, 0.351, 14.487], [10.304, 3.84, 10.59], [5.857, 5.927, 10.287], [9.384, 10.019, 6.369], [2.674, 8.983, 5.922], [4.204, 9.258, 6.499], [2.622, 1.268, 6.392], [8.585, 3.684, 6.405], [8.774, 4.814, 7.586], [2.877, 6.382, 7.311], [2.268, 1.416, 9.491], [6.706, 0.15, 6.172], [2.934, 7.616, 5.04], [1.292, 8.655, 6.754], [9.353, 10.354, 17.422], [8.154, 0.487, 6.9], [1.854, 2.555, 5.814], [8.68, 9.7, 10.78], [3.323, 5.279, 9.408], [10.208, 9.065, 12.862], [4.872, 3.561, 10.44], [9.471, 7.399, 6.972], [3.858, 9.777, 14.067], [7.084, 4.106, 5.814], [7.634, 7.514, 11.681], [10.348, 2.262, 10.891], [6.395, 0.551, 10.572], [5.213, 5.911, 13.96], [10.009, 3.853, 5.559], [5.543, 4.683, 7.962], [3.099, 9.689, 12.616], [10.096, 7.492, 10.981], [8.887, 8.573, 11.892], [8.135, 5.05, 11.466], [3.292, 8.622, 11.382], [2.164, 1.002, 7.952], [7.406, 6.278, 10.633], [2.068, 5.464, 8.374], [1.484, 4.696, 12.472], [3.603, 0.702, 10.117], [6.08, 3.468, 13.875], [8.352, 6.4, 7.604], [6.032, 5.204, 6.488], [10.206, 9.215, 8.745], [9.128, 3.316, 21.315], [1.622, 10.177, 20.697], [10.014, 1.729, 19.487], [4.498, 3.843, 18.269], [10.064, 6.012, 13.678], [3.624, 7.184, 12.085], [3.064, 8.577, 21.145], [1.959, 2.845, 14.428], [7.403, 4.381, 19.246], [10.286, 5.47, 11.798], [9.706, 8.66, 22.96], [5.695, 3.626, 20.195], [1.652, 1.582, 22.621], [2.833, 1.54, 20.959], [8.926, 8.225, 17.138], [4.786, 5.706, 20.121], [3.877, 2.064, 17.756], [3.882, 3.359, 21.111], [8.439, 1.398, 21.111], [0.282, 10.429, 19.001], [10.216, 8.376, 18.749], [6.563, 4.733, 21.856], [5.759, 10.489, 20.097], [2.121, 2.724, 16.798], [9.518, 7.01, 21.074], [6.965, 7.724, 22.886], [5.69, 6.597, 21.935], [5.448, 1.332, 16.766], [9.633, 10.152, 20.82], [1.257, 3.532, 20.822], [1.733, 8.628, 22.775], [6.574, 2.189, 21.236], [4.736, 8.342, 14.174], [0.379, 6.903, 22.535], [1.476, 6.792, 20.836], [2.101, 1.751, 19.056], [5.946, 7.521, 18.858], [2.129, 4.994, 18.869], [1.645, 5.008, 22.844], [3.174, 8.72, 17.401], [7.754, 1.326, 15.483], [4.649, 1.611, 19.513], [7.335, 0.356, 17.316], [7.293, 9.098, 16.217], [8.472, 5.22, 21.076], [8.086, 9.415, 13.331], [0.562, 3.302, 18.763], [2.842, 9.783, 15.323], [0.787, 6.684, 18.848], [2.776, 5.153, 21.136], [0.264, 3.365, 22.516], [1.685, 4.776, 15.88], [8.135, 8.52, 21.481], [9.648, 1.4, 22.803], [0.71, 6.563, 15.244], [9.98, 5.124, 19.334], [7.557, 6.82, 17.804], [7.132, 10.314, 21.479], [3.411, 5.303, 17.231], [9.669, 5.191, 22.856], [4.374, 4.268, 15.752], [5.149, 8.368, 20.698], [7.184, 6.892, 20.468], [2.604, 8.134, 19.233], [3.694, 6.744, 22.197], [4.06, 0.001, 21.383], [4.79, 9.476, 18.294], [7.309, 1.144, 19.094], [8.335, 4.88, 17.512], [4.541, 6.949, 17.378], [1.664, 10.078, 17.532], [0.44, 10.25, 22.409], [3.317, 2.886, 12.15], [10.369, 8.384, 15.62], [8.681, 1.414, 14.476], [5.887, 1.832, 14.913], [0.803, 10.128, 15.733], [9.387, 9.795, 13.671], [6.512, 9.251, 14.459], [2.607, 6.836, 14.47], [8.614, 2.234, 13.456], [7.478, 3.444, 12.523], [1.938, 6.999, 17.092], [7.206, 9.137, 18.991], [5.142, 0.246, 14.108], [1.903, 3.448, 15.651], [9.893, 6.275, 16.931], [3.62, 3.123, 10.842], [6.992, 4.828, 15.942], [9.718, 3.452, 17.306]]}, "structure_after_r2SCAN": {"cell_angstrom": [10.5, 10.5, 28.0], "elements": "O O Si Si Si O O O Si O O Si O O Si O Si O Si Si O O O O O Si O Si O O O O Si O Si Si O O Si O O O O Si O O O O O O Si O O Si O O O O O O Si O Si O Si Si O O O Si Si O O O O O O O Hf O O Hf O Hf O Hf Hf O Hf O Hf Hf O O Hf O O O Hf O O O O O O Hf O O Hf O O Hf O O Hf O Hf O Hf O Hf Hf Hf O Hf O Hf O O O Hf O O O O O O O O O Hf O O Hf O O B Mg Mg B Mg O O Mg O O O B O B O O", "tags": "111000111001100110111010000111100000001000100111101011110011111010111000221111211121221112211211222122211221112111112111122122111212121122111112111111111111111111", "positions_angstrom": [[4.587, 9.02, 10.476], [8.738, 1.754, 10.573], [0.546, 8.05, 9.693], [5.177, 0.056, 6.779], [10.236, 8.836, 7.165], [8.065, 0.122, 8.478], [0.546, 2.235, 12.216], [0.715, 1.233, 9.941], [5.347, 4.756, 14.762], [1.141, 4.42, 7.558], [4.697, 5.555, 5.598], [1.719, 3.24, 12.724], [2.621, 2.98, 9.787], [2.021, 5.082, 5.194], [1.091, 3.98, 5.992], [1.925, 8.719, 10.208], [3.677, 7.03, 13.548], [6.965, 6.523, 6.742], [7.925, 0.446, 10.061], [4.887, 4.908, 9.448], [0.972, 6.522, 9.128], [5.476, 10.496, 8.342], [8.081, 6.71, 9.173], [4.266, 1.364, 6.38], [8.49, 2.088, 6.749], [3.159, 6.142, 5.724], [2.283, 10.496, 5.408], [5.003, 10.474, 9.882], [9.456, 0.478, 14.339], [10.247, 3.851, 10.392], [5.789, 5.996, 10.231], [9.384, 10.019, 6.369], [2.674, 8.983, 5.922], [4.204, 9.258, 6.499], [2.622, 1.268, 6.392], [8.585, 3.684, 6.405], [8.774, 4.814, 7.586], [2.877, 6.382, 7.311], [2.242, 1.438, 9.482], [6.706, 0.15, 6.172], [2.934, 7.616, 5.04], [1.292, 8.655, 6.754], [8.905, 10.448, 17.207], [8.154, 0.487, 6.9], [1.854, 2.555, 5.814], [8.578, 9.662, 10.709], [3.308, 5.301, 9.405], [10.062, 9.137, 12.824], [4.84, 3.582, 10.421], [9.471, 7.399, 6.972], [3.55, 9.882, 13.897], [7.084, 4.106, 5.814], [7.582, 7.485, 11.646], [10.277, 2.296, 10.777], [6.356, 0.589, 10.562], [4.905, 6.017, 13.794], [10.009, 3.853, 5.559], [5.543, 4.683, 7.962], [2.846, 9.765, 12.425], [10.065, 7.542, 10.936], [8.789, 8.585, 11.861], [8.045, 5.022, 11.325], [3.177, 8.682, 11.255], [2.164, 1.002, 7.952], [7.343, 6.292, 10.578], [2.068, 5.464, 8.374], [1.394, 4.762, 12.313], [3.594, 0.76, 10.1], [5.74, 3.574, 13.708], [8.352, 6.4, 7.604], [6.032, 5.204, 6.488], [10.206, 9.215, 8.745], [8.655, 3.4, 21.07], [1.15, 10.261, 20.451], [9.541, 1.827, 19.237], [4.036, 3.883, 18.035], [9.823, 6.038, 13.442], [3.395, 7.231, 11.937], [2.592, 8.661, 20.9], [1.777, 2.912, 14.302], [6.945, 4.452, 19.007], [10.198, 5.488, 11.612], [9.234, 8.744, 22.715], [5.229, 3.705, 19.96], [1.18, 1.666, 22.376], [2.361, 1.624, 20.713], [8.504, 8.319, 16.92], [4.313, 5.796, 19.854], [3.426, 2.094, 17.53], [3.409, 3.443, 20.866], [7.967, 1.482, 20.865], [-0.164, 10.54, 18.774], [9.794, 8.471, 18.519], [6.091, 4.817, 21.61], [5.275, 10.574, 19.88], [1.679, 2.867, 16.649], [9.046, 7.094, 20.829], [6.493, 7.808, 22.641], [5.217, 6.681, 21.69], [5.024, 1.436, 16.526], [9.16, 10.236, 20.575], [0.785, 3.616, 20.576], [1.261, 8.712, 22.53], [6.094, 2.262, 20.992], [4.412, 8.445, 14.034], [-0.093, 6.987, 22.29], [1.004, 6.876, 20.591], [1.608, 1.799, 18.82], [5.521, 7.607, 18.622], [1.669, 5.092, 18.636], [1.173, 5.092, 22.599], [2.76, 8.802, 17.179], [7.36, 1.331, 15.207], [4.155, 1.682, 19.285], [6.883, 0.414, 17.106], [6.87, 9.153, 15.997], [8.0, 5.304, 20.831], [7.91, 9.417, 13.224], [0.126, 3.381, 18.52], [2.504, 9.927, 15.119], [0.342, 6.776, 18.612], [2.304, 5.237, 20.891], [-0.208, 3.449, 22.27], [1.286, 4.884, 15.637], [7.663, 8.604, 21.236], [9.176, 1.484, 22.558], [0.345, 6.691, 15.068], [9.504, 5.216, 19.064], [7.158, 6.908, 17.596], [6.66, 10.398, 21.234], [3.004, 5.384, 17.045], [9.196, 5.275, 22.611], [3.972, 4.394, 15.537], [4.677, 8.452, 20.453], [6.71, 6.979, 20.226], [2.167, 8.21, 18.988], [3.222, 6.828, 21.951], [3.588, 0.085, 21.138], [4.355, 9.595, 18.053], [6.817, 1.238, 18.853], [7.946, 4.972, 17.331], [4.12, 7.037, 17.152], [1.256, 10.165, 17.319], [-0.032, 10.334, 22.164], [3.212, 2.931, 12.086], [9.967, 8.518, 15.391], [8.388, 1.516, 14.318], [5.517, 1.927, 14.706], [0.455, 10.247, 15.548], [9.18, 9.841, 13.618], [6.221, 9.366, 14.22], [2.267, 6.963, 14.289], [8.44, 2.426, 13.37], [7.276, 3.648, 12.549], [1.516, 7.095, 16.859], [6.767, 9.23, 18.733], [4.838, 0.341, 13.867], [1.544, 3.562, 15.479], [9.488, 6.386, 16.681], [3.57, 3.159, 10.798], [6.615, 4.913, 15.758], [9.303, 3.535, 17.045]]}, "run_times": ["melt and quench of 2 cells with the learned potential PET-MAD, 64 runs (162 atoms): 2,674 to 4,575 s each on 4 vCPUs (AMD EPYC, Intel Xeon).", "r²SCAN relaxation, 128 runs (162 atoms): 99 to 1,332 s each on 16 vCPUs (AMD EPYC, Intel Xeon).", "HSE06 single point, 4 runs (162 atoms): 365 to 832 s each on 16 vCPUs (AMD EPYC, Intel Xeon)."]}